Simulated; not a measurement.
{"material": "amorphous Al₄₆B₃₈Zr₁₆ oxide", "family": "silicate glasses and oxynitrides", "design": {"base": "Al", "second": "B", "second_percent": 38, "third": "Zr", "third_percent": 16, "fourth": null, "fourth_percent": 0, "nitrogen": 0}, "nominal_atomic_percent": {"Al": 17.83, "B": 14.73, "O": 61.24, "Zr": 6.2}, "method": "One cell of this glass, which learned potentials quenched from the melt and DFT then relaxed. One cell's values scatter about the glass's. Springs kept the hot anions from pairing. So fast a quench leaves more disorder than a real glass has, and the composition may really crystallise or unmix. VASP then calculated the cells in r²SCAN+rVV10 at one k-point, without spin. A cell counts as relaxed if no force is over 0.15 eV/Å. A learned potential proposes how the ions follow a strain or a field, and directions in which it slides are pinned. That can leave one cell's modulus a fifth too high. The moduli are Voigt's averages, an upper bound. Neighbours are counted within 1.32 times the cation's usual distance to its three nearest anions, and their means are over the cations. The mean bond length averages each kind of bond's median. The formation energy is from the elements' crystals and molecules, whose runs had their own cutoff and k-meshes, with no correction. The electrons' responses are plain r²SCAN's. The spectrum is of independent electrons on a finer mesh, with the empty bands raised by HSE06's shift. Tauc's line is fitted where α is 30,000 to 200,000 per cm, and no gap is given where it ends well below the cells' lowest transitions. The index is at 633 nm, from ε∞ in a finite field, with that spectrum's dispersion.", "check_against_measurements": {"summary": "Against measurements on dense films and bulk glasses of oxides and oxynitrides, this method's mean error, and its root-mean-square error in a change, were: density 1% low and 5% (45 cases); Young's modulus 18% low and 21% (29 cases); index 1% high and 3% (34 cases); dielectric constant κ 3% low and 37% (76 cases); Tauc gap 13% low and 23% (31 cases, and 1 with no value). Over amorphous materials of all sorts, they were 1% high and 2% for 50 bond lengths, and 1% high and 13% for 53 coordination numbers. No formation energy or thermal conductivity was compared.", "properties": {"density": {"bar": "met", "least_change_taken_as_resolved": "12%"}, "Young's modulus": {"bar": "missed, with an error in a change of 21% (23% among films), against a bar of 11% and 64% for predicting no change", "least_change_taken_as_resolved": "26%"}, "refractive index": {"bar": "missed, with an error in a change of 4.1% among films, against a bar of 3.5% and 19% for predicting no change", "least_change_taken_as_resolved": "7%"}, "dielectric constant κ": {"bar": "missed, with an error in a change of 37% (45% among films), against a bar of 15% and 90% for predicting no change", "least_change_taken_as_resolved": "57%"}, "Tauc gap": {"bar": "missed, with an error in a change of 23%, against a bar of 9% and 39% for predicting no change", "least_change_taken_as_resolved": "26%"}, "mean bond length": {"bar": "missed, with an error in a change of 2.7% among films, against a bar of 2% and 22% for predicting no change", "least_change_taken_as_resolved": "4%"}, "mean coordination number": {"bar": "missed, with an error in a change of 13% (15% among films), against a bar of 10% and 69% for predicting no change", "least_change_taken_as_resolved": "17%"}}}, "atoms_in_the_cell": {"Al": 17, "B": 15, "O": 60, "Zr": 6}, "density_g_per_cm3": 3.27, "youngs_modulus_gpa": 114.527, "mean_coordination": 4.5, "mean_bond_length_angstrom": 1.796, "formation_energy_ev_per_atom": -3.017, "bulk_modulus_gpa": 95.689, "shear_modulus_gpa": 44.031, "failures": [], "structure_from_the_learned_potential": {"cubic_cell_side_angstrom": 10.272, "positions_angstrom": {"Al": [[0.66, 4.765, 0.398], [7.06, 5.599, 2.178], [6.545, 0.143, 3.633], [6.466, 5.838, 6.051], [3.372, 1.609, 3.996], [4.258, 6.429, 3.98], [1.197, 9.067, 6.497], [1.245, 2.728, 8.9], [5.562, 8.743, 6.009], [5.41, 3.479, 4.358], [2.936, 5.706, 9.588], [8.526, 6.849, 9.866], [7.227, 2.387, 7.209], [8.801, 7.976, 7.255], [9.073, 4.73, 7.375], [0.978, 6.574, 4.433], [8.416, 3.564, 10.009]], "B": [[8.768, 1.839, 3.51], [7.886, 1.183, 1.326], [1.816, 0.01, 3.522], [2.647, 4.271, 4.558], [8.795, 5.316, 4.679], [6.384, 8.663, 8.731], [5.223, 1.345, 5.547], [3.965, 8.821, 3.726], [6.084, 3.528, 1.459], [7.98, 8.154, 4.885], [2.972, 1.159, 0.902], [9.049, 0.355, 6.515], [0.448, 8.5, 9.281], [3.134, 0.924, 7.293], [4.736, 5.998, 8.423]], "O": [[0.106, 0.181, 6.067], [6.475, 1.282, 8.25], [3.387, 7.801, 2.873], [6.865, 7.558, 5.704], [3.847, 0.169, 0.57], [1.765, 3.717, 5.361], [2.652, 5.617, 4.254], [7.639, 8.968, 3.906], [9.867, 8.015, 10.209], [8.154, 5.606, 3.54], [9.135, 7.786, 5.471], [9.254, 5.234, 0.027], [7.251, 6.964, 0.937], [5.252, 2.726, 0.803], [7.127, 4.251, 0.867], [7.884, 3.693, 8.27], [3.823, 1.363, 5.995], [1.541, 7.849, 5.409], [3.617, 3.438, 4.05], [10.089, 5.366, 5.014], [7.754, 1.836, 0.146], [8.74, 1.712, 6.535], [7.991, 4.904, 5.851], [10.147, 2.923, 10.2], [1.559, 1.276, 4.101], [2.931, 1.708, 2.166], [4.387, 8.02, 4.915], [5.777, 5.951, 7.592], [1.926, 1.768, 7.499], [0.195, 8.511, 7.92], [3.968, 0.829, 8.477], [5.481, 6.398, 2.632], [5.155, 9.335, 3.046], [6.112, 3.867, 2.79], [2.69, 9.737, 7.164], [9.776, 2.598, 3.978], [3.55, 6.822, 8.252], [8.261, 9.676, 6.956], [1.931, 1.636, 0.125], [3.793, 7.773, 0.39], [9.01, 1.472, 2.116], [0.124, 3.558, 7.501], [1.653, 8.964, 9.74], [5.86, 9.202, 9.898], [4.622, 5.232, 9.543], [7.681, 1.43, 4.088], [5.288, 5.22, 4.936], [3.074, 9.923, 4.017], [8.991, 6.338, 8.006], [1.68, 6.255, 0.405], [7.574, 8.057, 8.708], [5.426, 8.716, 7.743], [6.857, 0.406, 1.738], [1.921, 4.269, 9.387], [5.152, 1.597, 4.018], [1.172, 9.845, 2.449], [0.654, 7.037, 2.789], [1.043, 4.056, 1.983], [5.964, 2.619, 5.935], [5.906, 0.094, 5.544]], "Zr": [[5.671, 1.129, 9.95], [3.601, 9.089, 9.003], [0.495, 2.329, 5.883], [5.425, 8.053, 1.461], [0.811, 2.211, 1.934], [1.721, 7.944, 1.532]]}}, "structure_relaxed_by_dft": {"cubic_cell_side_angstrom": 10.262, "positions_angstrom": {"Al": [[0.664, 4.767, 0.408], [7.048, 5.584, 2.172], [6.532, 0.141, 3.638], [6.466, 5.823, 6.038], [3.365, 1.61, 3.984], [4.251, 6.426, 3.968], [1.197, 9.057, 6.49], [1.247, 2.731, 8.89], [5.56, 8.72, 6.01], [5.404, 3.477, 4.351], [2.932, 5.71, 9.587], [8.518, 6.839, 9.855], [7.22, 2.394, 7.2], [8.796, 7.967, 7.248], [9.066, 4.725, 7.375], [0.983, 6.564, 4.439], [8.405, 3.557, 10.003]], "B": [[8.754, 1.852, 3.527], [7.872, 1.188, 1.333], [1.798, 0.019, 3.52], [2.653, 4.27, 4.561], [8.793, 5.287, 4.666], [6.392, 8.664, 8.723], [5.217, 1.339, 5.544], [3.953, 8.815, 3.727], [6.063, 3.52, 1.448], [7.983, 8.146, 4.871], [2.981, 1.156, 0.896], [9.039, 0.359, 6.51], [0.446, 8.498, 9.273], [3.13, 0.927, 7.285], [4.733, 5.976, 8.408]], "O": [[0.113, 0.183, 6.067], [6.486, 1.265, 8.228], [3.377, 7.795, 2.866], [6.866, 7.541, 5.697], [3.845, 0.154, 0.564], [1.784, 3.725, 5.388], [2.649, 5.613, 4.238], [7.632, 8.96, 3.894], [9.858, 8.004, 10.202], [8.145, 5.579, 3.532], [9.138, 7.774, 5.46], [9.248, 5.224, 0.029], [7.244, 6.952, 0.932], [5.224, 2.722, 0.789], [7.114, 4.242, 0.858], [7.876, 3.692, 8.268], [3.815, 1.367, 5.987], [1.561, 7.827, 5.419], [3.616, 3.434, 4.038], [10.091, 5.345, 5.0], [7.743, 1.836, 0.147], [8.729, 1.717, 6.534], [7.989, 4.882, 5.848], [10.139, 2.912, 10.199], [1.548, 1.29, 4.094], [2.934, 1.699, 2.16], [4.381, 8.008, 4.915], [5.774, 5.939, 7.575], [1.93, 1.774, 7.496], [0.195, 8.511, 7.91], [3.971, 0.837, 8.474], [5.477, 6.395, 2.625], [5.145, 9.33, 3.049], [6.103, 3.857, 2.782], [2.686, 9.731, 7.156], [9.751, 2.626, 4.001], [3.54, 6.807, 8.239], [8.249, 9.661, 6.936], [1.94, 1.64, 0.112], [3.809, 7.759, 0.374], [8.995, 1.497, 2.126], [0.126, 3.556, 7.505], [1.653, 8.966, 9.738], [5.877, 9.209, 9.894], [4.619, 5.218, 9.538], [7.669, 1.425, 4.1], [5.281, 5.217, 4.923], [3.057, 9.917, 4.014], [8.998, 6.333, 7.997], [1.676, 6.257, 0.417], [7.576, 8.048, 8.7], [5.423, 8.698, 7.742], [6.849, 0.41, 1.757], [1.921, 4.27, 9.388], [5.148, 1.59, 4.012], [1.164, 9.852, 2.434], [0.633, 7.047, 2.805], [1.048, 4.05, 1.99], [5.958, 2.625, 5.929], [5.896, 0.083, 5.542]], "Zr": [[5.657, 1.128, 9.92], [3.595, 9.075, 8.991], [0.497, 2.342, 5.879], [5.436, 8.057, 1.457], [0.803, 2.203, 1.902], [1.701, 7.944, 1.54]]}}, "run_times": ["melt and quench on the learned potential PET-MAD-S 1.6 (with VASP's single points, to correct its pressure), 6 runs (98 atoms): 3,062 to 4,499 s each on 4 vCPUs (AMD EPYC, Intel Xeon).", "r²SCAN+rVV10 relaxation in VASP, 6 runs (98 atoms): 146 to 539 s each on 16 vCPUs (AMD EPYC, Intel Xeon).", "r²SCAN response to a field in VASP, 4 runs (98 atoms): 684 to 886 s each on 16 vCPUs (AMD EPYC, Intel Xeon).", "r²SCAN+rVV10 force constants in VASP, 4 runs (98 atoms): 355 to 585 s each on 16 vCPUs (AMD EPYC).", "r²SCAN+rVV10 elastic constants in VASP, 6 runs (98 atoms): 386 to 680 s each on 16 vCPUs (AMD EPYC, Intel Xeon).", "HSE06 levels in VASP, 4 runs (98 atoms): 90 to 110 s each on 16 vCPUs (Intel Xeon).", "r²SCAN optical spectrum in VASP, 4 runs (98 atoms): 225 to 741 s each on 16 vCPUs (AMD EPYC, Intel Xeon).", "r²SCAN response to a field in VASP (again, by damped steps, as the Born charges had missed their sum rule) (98 atoms): 955 s on 16 vCPUs (AMD EPYC)."]}